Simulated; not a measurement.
{"title": "Diffusion of Ca through NbSi₂, by Si vacancies", "series": ["Ca in silicides, on a non-metal's site", "Guests in NbSi₂, on the Si site"], "method": "Plane-wave PAW DFT in our DFT code, in a neutral periodic cell of the ideal crystal, of fixed size, at 0 K, with no zero-point energy or spin–orbit coupling. The learned potential PET-OMat-S 1.0 proposed starting structures, and gives none of the values. r²SCAN relaxed them with quicker settings: a 2×2×2 k-mesh, a smearing of 0.2 eV, coarser grids, larger cores for a host's late metals, and plane waves that fade out around 390 eV. r²SCAN's energies are single points at those structures, on a 5×5×5 mesh (interpolated from a coarser one) with that cutoff at 390 eV and a search for lower electronic and magnetic states, and are extrapolated from a smearing of 0.1 eV to none. PBEsol, RPBE and optB86b-vdW gave single points on the coarse mesh, with spin only where r²SCAN has moments and with those structures stretched to each one's own lattice, and take r²SCAN's correction for the mesh.", "search": "The potential found 24 forms and tried 83 paths between them. r²SCAN then made 17 relaxations, screened the saddles that could matter by single points, and made 8 climbing-image elastic bands, from bent starts. No saddle's vibrations were calculated. The search allows one vacancy, within 5.5 Å of the guest, and at most one host atom on a wrong site, so it leaves out clusters of vacancies. This is diffusion through the perfect lattice, while in a real film grain boundaries are often much faster.", "definitions": "The migration barrier is the highest saddle of the lowest path found on which the guest can travel without end, over the defect's lowest form. The pair has to travel as a whole, so the vacancy must also get round the guest, or leave it and come back. A binding energy is positive where the two attract. The activation energies are the highest saddle over the lone guest on its site, with and without the cost of making the vacancy, and hold at low temperature while few guests are paired. But where a vacancy costs less than the binding energy, most guests on these sites are paired in equilibrium, so the one with equilibrium vacancies counts from the pair, and equals the migration barrier. Clusters aren't allowed for. A guest that prefers another sort of site has to pay that difference too. A removed host atom goes to a reservoir at either of two limits. Each is where the host meets that pure element (body-centred cubic Nb; diamond-cubic Si) or, if that comes first, where the other element's vacancies cost nothing. Each method has its own limits, which are named as in r²SCAN. These are outer bounds, which ignore antisites, the host's other compounds and any that the guest would form. A relaxation volume is by how much the defect would swell the crystal at a fixed shape (which the bulk modulus also assumes), and directions are on the conventional cell's three axes.", "known_errors": "Against measurements, the main method's activation energies with equilibrium vacancies, taken at a pure element's chemical potential or midway between the two and not at these records' narrower limits, were 51% off on average (2.25 eV, and at worst 101% too high, for Mo in MoSi₂) for 10 cases in TiC, ZrC, NbC, NiAl, MoSi₂, TiSi₂, CoSi₂ and TiN, and 9 were too high. That misses our mark for the values. The other functionals erred alike. The cell's size and the search's limits explain a part. The rest, which wasn't tested, is probably that real samples are off stoichiometry, and diffuse by clusters of defects or along boundaries. So diffusion in a real film may be many decades faster. The barrier wasn't checked apart from the other terms. In tests, a final mesh 1.6 times as dense moved 9 barriers by 0.01 eV on average (0.4% of their size, and 0.03 eV at most), and 21 vacancies' formation energies by 0.03 eV on average (1.4% of their size, and 0.13 eV at most). Cells of twice the size moved 14 barriers by 0.09 eV on average (3.0% of their size, and 0.39 eV at most), and 12 vacancies' formation energies by 0.07 eV on average (2.3% of their size, and 0.29 eV at most). VASP in our DFT code's place moved 7 barriers by 0.01 eV on average (0.3% of their size, and 0.02 eV at most), and 4 vacancies' formation energies by 0.01 eV on average (0.3% of their size, and 0.02 eV at most). The search can miss a lower path or form. Of 53 routes that a test searched again, twice as hard and with other potentials, 4 ended with a saddle or a resting form over 0.1 eV lower, and 2 with one that much higher, by up to 23% of the barrier. Binding energies are less sure in proportion. The denser mesh moved 7 of them by 0.03 eV on average (9% of their size, and 0.06 eV at most), and the larger cells moved 10 by 0.04 eV (10%, and 0.14 eV at most).", "host": {"name": "NbSi₂", "structure": "CrSi₂ type", "space_group": "P6_222 (180)", "r²SCAN lattice constants, Å": [4.795, 4.795, 6.582], "r²SCAN bulk modulus, GPa": 185, "supercell": "162 sites, at least 13.16 Å from their images", "formation energy, eV per atom": {"r²SCAN": -0.54, "PBEsol": -0.66, "RPBE": -0.53, "optB86b-vdW": -0.53}, "r²SCAN mean Bader charges, e": {"Nb": 0.9, "Si": -0.45}, "r²SCAN chemical potentials, in eV from the pure elements'": {"Nb-rich": {"Nb": 0.0, "Si": -0.8}, "Si-rich": {"Nb": -1.61, "Si": 0.0}}}, "values": {"migration barrier, eV": {"r²SCAN": 1.88, "PBEsol": 1.94, "RPBE": 1.8, "optB86b-vdW": 1.8}, "vacancy's formation energy, eV": {"against pure Si": {"r²SCAN": 2.43, "PBEsol": 2.77, "RPBE": 2.29, "optB86b-vdW": 2.43}, "Nb-rich": {"r²SCAN": 1.63, "PBEsol": 1.78, "RPBE": 1.5, "optB86b-vdW": 1.63}, "Si-rich": {"r²SCAN": 2.43, "PBEsol": 2.77, "RPBE": 2.29, "optB86b-vdW": 2.43}}, "activation energy with equilibrium vacancies, eV": {"Nb-rich": {"r²SCAN": 2.03, "PBEsol": 2.25, "RPBE": 1.94, "optB86b-vdW": 2.09}, "Si-rich": {"r²SCAN": 2.84, "PBEsol": 3.24, "RPBE": 2.73, "optB86b-vdW": 2.89}}, "binding energy of the lowest pair, eV": {"r²SCAN": 1.48, "PBEsol": 1.46, "RPBE": 1.36, "optB86b-vdW": 1.34}, "activation energy at a fixed concentration of vacancies, eV": {"r²SCAN": 0.4, "PBEsol": 0.47, "RPBE": 0.44, "optB86b-vdW": 0.46}, "r²SCAN binding energy of a pair 5.06 Å apart, partly with the quicker settings, eV": 0.01, "the path's highest hop that moves the guest": {"in which": "an atom of Si moves 2.83 Å", "its top over the lowest pair, eV": {"r²SCAN": 1.78, "PBEsol": 1.81, "RPBE": 1.7, "optB86b-vdW": 1.68}}, "directions": "That barrier is for travel along [0 0 1] or any equivalent. A vacancy that goes further than 5.5 Å from the guest wasn't tried, and might open more directions at that barrier.", "migration barrier in all three dimensions (an upper bound), eV": {"r²SCAN": 2.32, "PBEsol": 2.25, "RPBE": 2.12, "optB86b-vdW": 2.11}, "agreement": "r²SCAN, PBEsol, RPBE and optB86b-vdW put the migration barrier from 1.80 to 1.94 eV, a spread of 7% of r²SCAN's value."}, "rates": {"about": "Each is log₁₀ of a rate in s⁻¹, as ν exp(−E/kT) with that functional's energy. ν is 5.7 THz, the frequency in a sine-shaped well of the limiting hop's r²SCAN height, length and mass. That leaves out the entropy and the number of equivalent hops, which can add two or more decades, and an error of 0.1 eV is 0.75 decades at 400 °C.", "one pair's passages over the highest saddle": {"100 °C": {"r²SCAN": -12.7, "PBEsol": -13.4, "RPBE": -11.6, "optB86b-vdW": -11.5}, "400 °C": {"r²SCAN": -1.3, "PBEsol": -1.7, "RPBE": -0.7, "optB86b-vdW": -0.7}, "800 °C": {"r²SCAN": 3.9, "PBEsol": 3.7, "RPBE": 4.3, "optB86b-vdW": 4.3}}}, "the lowest form, in r²SCAN": {"form": "The guest lies off the sites, 0.98 Å from the nearest. Empty sites: Si (1.0 Å from the guest), Si (1.6 Å from the guest).", "guest's nearest atoms' distances, Å": {"Nb": [2.62, 2.63, 3.25, 3.26, 3.3], "Si": [2.75, 2.78, 2.82, 2.85, 3.34, 3.35]}, "guest's Bader charge, e": 1.12, "guest's Bader volume, Å³": 12.0, "guest's moment, μB": 0.0, "relaxation volume, Å³": 9.1, "atoms around the guest (x y z from it, Å)": "Nb 1.81 -1.14 1.52; Nb -2.16 1.16 -0.96; Si 0.53 2.55 -0.88; Si -2.01 -1.70 -0.87; Si 1.64 1.84 1.38; Si -0.72 -2.37 1.40; Nb 0.45 -3.11 -0.82; Nb 2.94 1.15 -0.82; Nb 0.42 1.13 -3.08; Si 2.82 -1.59 -0.83; Si 0.40 -1.57 -2.93"}, "the highest saddle, in r²SCAN": {"on a hop in which": "an atom of Si moves 2.59 Å", "that atom's nearest atoms' distances, Å": {"Si": [2.39, 2.46], "Nb": [2.53, 2.54, 2.85], "Ca": [2.84]}, "guest's nearest atoms' distances, Å": {"Si": [2.7, 2.7, 2.84, 2.96, 2.97, 2.97, 3.43, 3.46], "Nb": [2.77, 2.8, 2.86, 2.86, 3.21]}, "guest's Bader charge, e": 1.11, "guest's Bader volume, Å³": 11.2, "guest's moment, μB": 0.0, "relaxation volume, Å³": 13.8, "atoms around the guest (x y z from it, Å)": "Si -0.99 0.91 2.34; Si 0.26 -1.31 -2.35; Nb 0.33 -2.75 -0.02; Nb -2.23 1.70 0.10; Si -2.63 -0.62 -0.86; Nb 1.57 -0.54 2.33; Nb 0.32 1.64 -2.32; Si 2.73 -1.15 0.03; Si -0.86 -1.85 2.15; Si 0.35 2.95 -0.02; Nb 2.77 1.61 0.01; Si 2.67 0.16 -2.16; Si 1.47 2.26 2.17"}, "path": {"about": "Energies here are r²SCAN's with the quicker settings, over form A, which is the lowest with the final ones. These hops can be repeated without end, and each round advances the guest by 2.19 Å along [0 0 1] on average.", "forms": {"A": {"energy, eV": 0.0, "form": "The guest lies off the sites, 0.98 Å from the nearest. Empty sites: Si (1.0 Å from the guest), Si (1.6 Å from the guest)."}, "B": {"energy, eV": 1.39, "form": "The guest is on a site of Si, 0.12 Å from its centre. Empty site: Si (3.1 Å from the guest)."}, "C": {"energy, eV": 0.58, "form": "The guest is on a site of Si, 0.48 Å from its centre. Empty site: Si (2.2 Å from the guest)."}}, "hops": [{"from": "A", "to": "B", "in which": "an atom of Si moves 2.83 Å", "top, eV": 1.77}, {"from": "B", "to": "C", "in which": "an atom of Si moves 2.59 Å", "top, eV": 1.85}, {"from": "C", "to": "B", "in which": "an atom of Si moves 2.59 Å", "top, eV": 1.85}, {"from": "B", "to": "A", "in which": "an atom of Si moves 2.83 Å", "top, eV": 1.77}, {"from": "A", "to": "A", "in which": "the guest moves 0.6 Å", "top, eV": 0.0}]}, "run_times": ["r²SCAN relaxation of the perfect supercell, in our DFT code (162 atoms): 75 s on 16 vCPUs (AMD EPYC).", "r²SCAN single points at the full cutoff, on the fine mesh with a search for lower electronic states, and on the coarse mesh, in our DFT code, 9 runs (161 to 162 atoms): 32 to 44 s each on one H100.", "single points in PBEsol, RPBE, optB86b-vdW, in our DFT code, 4 runs (161 to 162 atoms): 15 to 35 s each on one H100.", "relaxations of a reference crystal or molecule in each functional, in our DFT code, 8 runs (1 to 9 atoms): 5 to 38 s each on 8 vCPUs (AMD EPYC, Intel Xeon 6975P-C).", "a search for forms and paths with the learned potential PET-OMat-S 1.0, which only proposes structures (161 atoms): 889 s on 8 vCPUs (AMD EPYC).", "a stretch of the search for the lowest path, which is many r²SCAN relaxations and elastic bands, in our DFT code (161 atoms): 198 s on one H100.", "a search for single sites' forms with the learned potential PET-OMat-S 1.0, which only proposes structures, 2 runs (161 to 162 atoms): 73 to 357 s each on 4 vCPUs (AMD EPYC).", "r²SCAN relaxations of one site, in our DFT code, 2 runs (161 to 162 atoms): 146 to 742 s each on 8 vCPUs (AMD EPYC, AMD EPYC 9755)."]}